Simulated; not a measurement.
{"material": "CoAl on AlGaN₂(10-10)", "family": "contacts to nitride semiconductors", "design": {"semiconductor": "AlGaN2", "face": "(10-10)", "contact": "CoAl"}, "name": "CoAl on AlGaN₂(10-10)", "semiconductor": "AlGaN2", "semiconductor_face": "(10-10)", "contact": "CoAl", "contact_structure": "CsCl type", "contact_space_group": "Pm-3m", "spin": "none, so any magnetic order is left out", "terminating_element": null, "segregated_element": null, "method": "Periodic cells of alternating semiconductor and contact, each with two interfaces and its own orientation of the contact, which takes the strain. The learned potential PET-MAD chose each cell's endings and arrangement. Our DFT code then relaxed all but the semiconductor's middle in r²SCAN (PAW, 480 eV). A barrier joins r²SCAN's Fermi level to the bulk's HSE06 band edges through the electrostatic potential in that middle, with spin–orbit coupling in the valence edge. It is the named face's, and the interface energy is the mean of that face's and the opposite one's. The interface energy is against the bulk semiconductor and the strained contact, whose strain energy is the learned potential's, at the chemical potentials given, which are in the middle of any range that is left free, and against the pure element for any added atoms. That with no reservoir has each cell at the potentials that favour it least, of those that the two crystals allow with the difference between the two mixed elements held as given. A relaxation has settled once its forces are under 0.12 eV/Å and the next step promises under 0.03 eV, or once they are under 0.35 eV/Å and two steps have gained under 0.03 eV.", "check_against_measurements": {"summary": "This method failed its comparison with measurements on such contacts. Against published electron barriers of 13 contacts on GaN and AlN, it was 1.16 eV off (root mean square), though studies of n-type and p-type layers differ by more than that among themselves. Within one study, the difference between two contacts was 1.00 eV off, which is worse than the 0.42 eV of predicting none. AlGaN₂, BN, most compounds and interface energies are unchecked. That comparison came before the search was made to favour stoichiometric faces, and a rerun of most of its cases was still worse than predicting none. The calculated gaps of GaN and AlN are 3.15 and 5.61 eV, against a measured 3.43 (Liu et al., MRS Proceedings) and 6.02 (Physical Review B 82, 075208, 2010). So these values are this method's, and aren't known to be a real contact's.", "properties": {}}, "notes": ["with one cell, the barrier is that of the arrangement found, and another search could give a different one", "this face is nonpolar, but the ordered crystal's two sides differ, so the barrier is one side's, and is rough, as the potential's slope in the semiconductor's middle is followed in a straight line to the face", "every interface is clean and at 0 K; the search lets the outer 3 to 4 Å of each crystal mix, which for a reactive metal can take up most or all of the contact, as that may be only 11 Å thick", "the search is short and can miss the lowest arrangement, and the barriers have no image lowering or band bending", "the k-mesh is shifted to leave out the zone's centre, so states at a band's very edge aren't sampled; a negative barrier means that the Fermi level lies in the band, and its size is rough", "VASP supplied the band edges' small steps from the k-mesh to the true extrema, and the spin–orbit shift", "the two mixed elements' chemical potentials differ as the energies of formation of AlN and GaN do, or as nearly as the contact allows", "in choosing the cells, any more or less N than a stoichiometric face has was priced at whichever end of the semiconductor's range of chemical potentials favours it least", "AlGaN₂ is an ordered crystal, which stands for the alloy with equal parts"], "electron_barrier_eV": 1.28, "hole_barrier_eV": 2.9, "hse06_band_gap_eV": 4.18, "interface_energy_J_per_m2": 2.2, "interface_energy_with_no_reservoir_J_per_m2": 2.2, "values_are": "means over the cells", "cells_without_a_result": 0, "barrier_standard_error_eV": 0.27, "barrier_standard_error_is": "from the 0.27 eV by which such a contact's cells usually scatter", "chemical_potentials_against_the_elements_eV": {"Al": -1.08, "Ga": 0.0, "N": -1.73, "Co": 0.0}, "cells": [{"contact_face": "(100)", "contact_strains_percent": [6.7, -5.8], "area_angstrom2": 32.1, "formula": "Al38Co16Ga17N38", "electron_barrier_eV": 1.28, "hole_barrier_eV": 2.9, "interface_energy_J_per_m2": 2.2, "rough_electron_barrier_at_the_opposite_face_eV": 1.3, "k_mesh": [6, 6, 1], "largest_force_eV_per_angstrom": 0.096, "relaxation_settled": true, "thickest_mixed_layer_angstrom": 0.0, "contact_atoms": 36, "contact_atoms_over_3.6_angstrom_from_the_semiconductors": 22, "structure_from_the_learned_potential": {"lattice_angstrom": [[3.145, 5.098, 0.0], [-3.145, 5.098, 0.0], [-1.499, -2.329, 38.066]], "species": ["Al", "Al", "Al", "Al", "Co", "Co", "Co", "Co", "Al", "Al", "Al", "Al", "N", "N", "N", "N", "Al", "Al", "Ga", "Ga", "N", "N", "N", "N", "Al", "Al", "N", "N", "Ga", "Ga", "Al", "N", "Al", "N", "Ga", "N", "Ga", "N", "Al", "N", "Al", "N", "Ga", "N", "Ga", "N", "Al", "N", "Al", "N", "Ga", "N", "Ga", "N", "Al", "N", "Al", "N", "Ga", "N", "Ga", "N", "Al", "N", "Al", "N", "Ga", "N", "Ga", "N", "Al", "Al", "N", "N", "N", "N", "Ga", "Ga", "Al", "Al", "N", "N", "N", "N", "Al", "Ga", "Al", "Al", "Al", "Co", "Co", "Co", "Co", "Al", "Al", "Al", "Al", "Co", "Co", "Co", "Co", "Al", "Al", "Al", "Al", "Co", "Co", "Co", "Co"], "cartesian_positions_angstrom": [[0.978, 4.454, -16.522], [-0.551, 1.932, -16.519], [-1.346, 5.748, -16.518], [0.218, 8.306, -16.508], [2.987, 5.15, -15.215], [0.572, 6.377, -15.18], [-1.021, 3.718, -15.112], [1.459, 2.652, -15.038], [-1.499, 5.577, -13.812], [1.319, 4.662, -13.752], [0.092, 7.816, -13.278], [-0.188, 2.44, -13.25], [-0.127, 0.53, -13.076], [0.131, 5.878, -12.971], [-0.011, 3.203, -11.468], [0.005, 8.317, -11.43], [-0.014, 10.182, -11.273], [0.015, 5.115, -11.248], [-1.577, 7.645, -10.49], [1.567, 7.643, -10.462], [-1.578, 5.681, -10.427], [1.581, 5.677, -10.38], [1.57, 3.201, -8.668], [-1.573, 3.213, -8.657], [-1.574, 5.106, -8.594], [1.577, 5.095, -8.578], [-0.002, 5.678, -7.71], [0.002, 0.581, -7.705], [-0.002, 7.642, -7.726], [-0.0, 2.545, -7.725], [-0.0, 5.105, -5.887], [0.0, 3.211, -5.917], [0.002, 0.007, -5.886], [-0.001, 8.308, -5.918], [-1.573, 2.55, -4.994], [1.573, 5.681, -4.994], [1.573, 2.55, -4.994], [-1.573, 5.681, -4.994], [1.573, 5.109, -3.178], [1.573, 3.217, -3.178], [-1.573, 5.109, -3.178], [-1.573, 3.217, -3.178], [0.0, 2.55, -2.27], [0.0, 0.584, -2.27], [0.0, 7.647, -2.27], [0.0, 5.681, -2.27], [0.0, 0.012, -0.454], [0.0, 8.314, -0.454], [0.0, 5.109, -0.454], [0.0, 3.217, -0.454], [1.573, 2.55, 0.454], [-1.573, 5.681, 0.454], [-1.573, 2.55, 0.454], [1.573, 5.681, 0.454], [-1.573, 5.109, 2.27], [-1.573, 3.217, 2.27], [1.573, 5.109, 2.27], [1.573, 3.217, 2.27], [0.0, 7.647, 3.178], [0.0, 5.681, 3.178], [0.0, 2.55, 3.178], [0.0, 0.584, 3.178], [0.0, 5.109, 4.994], [0.0, 3.217, 4.994], [0.0, 0.012, 4.994], [0.0, 8.314, 4.994], [-1.573, 2.55, 5.893], [1.573, 5.684, 5.904], [1.574, 2.554, 5.896], [-1.575, 5.688, 5.899], [-1.576, 5.109, 7.688], [1.575, 5.112, 7.7], [-1.573, 3.214, 7.735], [1.576, 3.218, 7.748], [-0.006, 5.688, 8.586], [0.003, 0.578, 8.611], [0.002, 2.538, 8.616], [0.002, 7.646, 8.63], [-0.042, 5.117, 10.365], [-3.113, 5.118, 10.416], [-0.058, 3.217, 10.48], [0.065, 8.322, 10.548], [1.552, 5.664, 11.223], [-1.56, 5.802, 11.237], [1.613, 7.537, 11.301], [1.533, 2.66, 11.426], [1.311, 5.021, 13.026], [-1.433, 5.817, 13.118], [0.333, 8.528, 13.359], [1.45, 2.826, 14.318], [-0.816, 4.05, 14.487], [0.658, 6.584, 14.567], [3.04, 5.331, 14.62], [-1.274, 5.984, 15.893], [-0.487, 2.154, 15.89], [1.077, 4.677, 15.93], [0.294, 8.517, 15.965], [3.052, 5.344, 17.355], [1.468, 2.778, 17.345], [-0.873, 4.056, 17.348], [0.683, 6.604, 17.348], [0.296, 8.52, 18.74], [-1.279, 5.966, 18.734], [-0.496, 2.149, 18.741], [1.084, 4.693, 18.739], [3.054, 5.336, 20.136], [1.477, 2.783, 20.143], [-0.885, 4.061, 20.151], [0.683, 6.6, 20.123]]}, "structure_relaxed_in_r2scan": {"lattice_angstrom": [[3.145, 5.098, 0.0], [-3.145, 5.098, 0.0], [-1.459, -2.355, 38.059]], "species": ["Al", "Al", "Al", "Al", "Co", "Co", "Co", "Co", "Al", "Al", "Al", "Al", "N", "N", "N", "N", "Al", "Al", "Ga", "Ga", "N", "N", "N", "N", "Al", "Al", "N", "N", "Ga", "Ga", "Al", "N", "Al", "N", "Ga", "N", "Ga", "N", "Al", "N", "Al", "N", "Ga", "N", "Ga", "N", "Al", "N", "Al", "N", "Ga", "N", "Ga", "N", "Al", "N", "Al", "N", "Ga", "N", "Ga", "N", "Al", "N", "Al", "N", "Ga", "N", "Ga", "N", "Al", "Al", "N", "N", "N", "N", "Ga", "Ga", "Al", "Al", "N", "N", "N", "N", "Al", "Ga", "Al", "Al", "Al", "Co", "Co", "Co", "Co", "Al", "Al", "Al", "Al", "Co", "Co", "Co", "Co", "Al", "Al", "Al", "Al", "Co", "Co", "Co", "Co"], "cartesian_positions_angstrom": [[0.956, 4.479, -16.517], [-0.562, 1.98, -16.525], [-1.36, 5.776, -16.523], [0.203, 8.345, -16.521], [2.979, 5.199, -15.221], [0.563, 6.417, -15.226], [-1.063, 3.732, -15.092], [1.458, 2.682, -15.027], [-1.488, 5.623, -13.835], [1.309, 4.714, -13.777], [0.113, 7.84, -13.294], [-0.188, 2.466, -13.267], [-0.12, 0.55, -13.078], [0.123, 5.895, -12.948], [-0.009, 3.202, -11.452], [0.01, 8.332, -11.427], [-0.014, 10.199, -11.285], [0.009, 5.115, -11.25], [-1.57, 7.654, -10.508], [1.566, 7.651, -10.476], [-1.58, 5.691, -10.411], [1.58, 5.686, -10.37], [1.574, 3.204, -8.66], [-1.573, 3.216, -8.648], [-1.576, 5.111, -8.601], [1.577, 5.1, -8.586], [-0.001, 5.68, -7.702], [0.002, 0.585, -7.697], [-0.0, 7.643, -7.732], [0.001, 2.547, -7.733], [-0.001, 5.105, -5.893], [0.001, 3.21, -5.91], [0.001, 0.008, -5.891], [-0.0, 8.307, -5.91], [-1.573, 2.55, -4.994], [1.573, 5.681, -4.994], [1.573, 2.55, -4.994], [-1.573, 5.681, -4.994], [1.573, 5.109, -3.178], [1.573, 3.217, -3.178], [-1.573, 5.109, -3.178], [-1.573, 3.217, -3.178], [0.0, 2.55, -2.27], [0.0, 0.584, -2.27], [0.0, 7.647, -2.27], [0.0, 5.681, -2.27], [0.0, 0.012, -0.454], [0.0, 8.314, -0.454], [0.0, 5.109, -0.454], [0.0, 3.217, -0.454], [1.573, 2.55, 0.454], [-1.573, 5.681, 0.454], [-1.573, 2.55, 0.454], [1.573, 5.681, 0.454], [-1.573, 5.109, 2.27], [-1.573, 3.217, 2.27], [1.573, 5.109, 2.27], [1.573, 3.217, 2.27], [0.0, 7.647, 3.178], [0.0, 5.681, 3.178], [0.0, 2.55, 3.178], [0.0, 0.584, 3.178], [0.0, 5.109, 4.994], [0.0, 3.217, 4.994], [0.0, 0.012, 4.994], [0.0, 8.314, 4.994], [-1.574, 2.55, 5.904], [1.574, 5.686, 5.894], [1.573, 2.555, 5.907], [-1.574, 5.69, 5.889], [-1.578, 5.112, 7.693], [1.572, 5.117, 7.706], [-1.577, 3.216, 7.727], [1.571, 3.221, 7.738], [-0.009, 5.695, 8.577], [0.002, 0.587, 8.598], [-0.001, 2.546, 8.635], [-0.005, 7.654, 8.648], [-0.045, 5.127, 10.375], [-3.116, 5.129, 10.418], [-0.068, 3.224, 10.47], [0.051, 8.33, 10.511], [1.553, 5.679, 11.209], [-1.564, 5.816, 11.231], [1.593, 7.555, 11.308], [1.527, 2.678, 11.453], [1.35, 5.025, 13.013], [-1.424, 5.817, 13.123], [0.378, 8.538, 13.379], [1.469, 2.837, 14.291], [-0.77, 4.055, 14.471], [0.674, 6.58, 14.542], [3.054, 5.336, 14.599], [-1.256, 5.987, 15.873], [-0.47, 2.158, 15.882], [1.107, 4.687, 15.918], [0.326, 8.524, 15.952], [3.079, 5.349, 17.338], [1.493, 2.784, 17.315], [-0.849, 4.065, 17.321], [0.703, 6.61, 17.328], [0.32, 8.527, 18.726], [-1.254, 5.974, 18.722], [-0.471, 2.152, 18.722], [1.111, 4.702, 18.723], [3.079, 5.341, 20.134], [1.496, 2.794, 20.132], [-0.86, 4.06, 20.132], [0.708, 6.611, 20.117]]}}], "run_times": ["structure search with the learned potential PET-MAD (109 atoms): 738 s on 16 vCPUs (AMD EPYC).", "r²SCAN relaxation in our DFT code (109 atoms): 326 s on 16 vCPUs (Intel Xeon).", "r²SCAN single point in our DFT code (109 atoms): 535 s on 16 vCPUs (AMD EPYC)."]}